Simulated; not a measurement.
{"formula": "MgIr3Al2", "space_group": "Cmmm", "property": "electric field gradients and quadrupole couplings", "method": {"name": "r²SCAN", "program": "our DFT code", "known_error": "These runs use's own PAW data, which differ from the ground state's."}, "notes": ["The gradients are for atoms at rest. Vzz is the tensor's principal value of largest size. A coupling is the size of eQVzz/h, for the isotope's tabulated quadrupole moment Q (Stone, IAEA, INDC(NDS)-0833, 2021). A site's number counts its element's sites in the structure's order.", "Spin–orbit coupling is left out, which can move the gradients at and beside Ir. In our tests it moved some heavy elements' by next to nothing, and Bi's in Bi₂Se₃ by over half."], "caution": "Some of these results are doubtful; see the notes after them.", "structure": {"cell": {"a": 4.278, "b": 12.787, "c": 3.01}, "sites": [["Mg", "2a", 0, 0, 0], ["Ir", "2c", 0.5, 0, 0.5], ["Ir", "4j", 0, 0.1719, 0.5], ["Al", "4i", 0, 0.3357, 0]], "relaxed_in": "r²SCAN", "starting_structure": "a guess, made by putting other elements into another crystal's structure, and relaxing or resizing it with learned potentials"}, "values": {"sites": {"Mg": {"Vzz_1e21_V_per_m2": 0.5, "asymmetry": 0.14, "isotope": "25Mg", "quadrupole_coupling_size_MHz": 2.42, "highest_NQR_line_MHz": 0.723}, "Ir1": {"Vzz_1e21_V_per_m2": -5.67, "asymmetry": 0.1, "Vzz_axis": "along c", "isotope": "191Ir", "quadrupole_coupling_size_MHz": 112, "highest_NQR_line_MHz": 56.0}, "Ir2": {"Vzz_1e21_V_per_m2": 1.75, "asymmetry": 0.34, "Vzz_axis": "along c", "isotope": "191Ir", "quadrupole_coupling_size_MHz": 34.5, "highest_NQR_line_MHz": 17.6}, "Al": {"Vzz_1e21_V_per_m2": -0.47, "asymmetry": 0.29, "isotope": "27Al", "quadrupole_coupling_size_MHz": 1.66, "highest_NQR_line_MHz": 0.491}}}, "ground_state": {"method": "r²SCAN", "program": "our DFT code", "energy_above_hull_meV_per_atom": 0, "magnetic_order": "none"}, "notes_on_the_results": {"notes": ["By Löwdin's projections in our DFT code, Ir1's d orbitals hold 8.37 electrons, and dxy + dx²−y² − (dxz + dyz)/2 − dz² is +0.01, with z along the axis of Vzz; Ir2's d orbitals hold 8.27 electrons, and dxy + dx²−y² − (dxz + dyz)/2 − dz² is +0.01, with z along the axis of Vzz. These counts move charge from anions to cations, so they compare only between sites with like neighbours, and to about 0.03 electron. A positive imbalance makes Vzz more positive, but uneven p orbitals, which aren't counted, often outweigh it.", "The gradient at Ir1 and Ir2 is less sure than the known error says.", "At Mg and Al, a coarser mesh of k-points may change the gradient by up to a quarter, or by 0.04 × 10²¹ V/m² where it is small.", "The remaining notes are on the crystal's structure and ground state.", "An estimate puts this formula's other structure higher. It rests on a stored DFT result in ABINIT's r²SCAN, shifted by a fit to the scale of our DFT code's r²SCAN. Only the shift depends on a structure that a learned potential relaxed."]}, "run_times": {"this_property": ["Our DFT code, r²SCAN single point with electric field gradients (6 atoms, 4,800 k-points): 81 s on 4 vCPUs (Intel Xeon).", "Our DFT code, r²SCAN single point with electric field gradients on a coarser k-mesh as a check (6 atoms, 2,304 k-points): 50 s on 4 vCPUs (Intel Xeon).", "Our DFT code, r²SCAN single point (6 atoms, 1,080 k-points): 17 s on 4 vCPUs (AMD EPYC).", "Together these used 9.9 vCPU-minutes."]}}